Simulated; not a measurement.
{"formula": "Na2WO4", "space_group": "Fd-3m", "property": "relaxed structure and ground state", "method": {"name": "revPBE+D3", "program": "dft", "in_general": "The crystal is relaxed with density functional theory in a plane-wave PAW code, using revPBE+D3, with spin. That is revPBE, a GGA functional, with the D3(BJ) correction for dispersion forces. DFT starts from a learned potential's guess (PET-MAD or PET-OMat) where that lies near the starting structure, and from the starting structure too where the guess goes far. A few collinear magnetic orders are tried wherever a moment survives, and the relaxation keeps the starting symmetry unless such an order lowers it. All this is at 0 K, for perfectly ordered crystals, without zero-point energy, spin–orbit coupling or a Hubbard U."}, "values": {"volume_Å3_per_atom": 13.68, "density_g_per_cm3": 5.1, "formation_energy_eV_per_atom": -2.139, "band_gap_eV": 5.19, "least_direct_gap_eV": 5.23, "magnetic_order": "none"}, "structure": {"origin_choice": 2, "cell": {"a": 9.149}, "sites": [["Na", "16c", 0, 0, 0], ["W", "8b", 0.375, 0.375, 0.375], ["O", "32e", 0.2617, 0.2617, 0.2617]], "relaxed_in": "revPBE+D3", "starting_structure": "a measured one from the Crystallography Open Database", "before_relaxation": {"space_group": "Fd-3m", "origin_choice": 2, "cell": {"a": 9.13}, "sites": [["Na", "16c", 0, 0, 0], ["W", "8b", 0.375, 0.375, 0.375], ["O", "32e", 0.2622, 0.2622, 0.2622]]}}, "measured": ["Measured at 298 K: a = 9.130 Å (Fortes, Acta Crystallographica E, 2015; COD 2240656). The relaxed volume is 0.6% larger. In the measured cell, the relaxed fractional coordinates put every atom within 0.01 Å of its measured place."], "notes_on_the_results": {"notes": ["Relaxed Na₂WO₄: space group Fd-3m, 14 atoms in the primitive cell, 13.68 Å³ per atom, 5.10 g/cm³", "Neighbours: Na has 6 O at 2.40 Å [NaO₆ octahedron, angles 85 to 95°]. W has 4 O at 1.80 Å [WO₄ tetrahedron]. O has 1 W at 1.80 Å and 3 Na at 2.40 Å. The shortest Na–Na distance is 3.23 Å, Na–W 3.79 Å and W–W 3.96 Å.", "Formation energy: −2.139 eV per atom, from bcc Na (space group Im-3m), bcc W (space group Im-3m) and O₂ molecules.", "Magnetism: no moments survive from a start with parallel spins.", "Band gap (revPBE+D3): 5.19 eV, indirect, from Γ to a point near k = (0.61, 0, 0). The least direct gap is 5.23 eV, at Γ. Here k is in the reciprocal axes of the conventional cell."]}, "run_times": {"this_calculation": ["revPBE+D3 single point, 2 runs (14 atoms): 4 s (4×4×4 k-mesh, spin-polarised) and 4 s (6×6×6 k-mesh) on 4 vCPUs (AMD EPYC).", "revPBE+D3 relaxation (14 atoms, 4×4×4 k-mesh, 5 steps): 14 s on 4 vCPUs (Intel Xeon).", "revPBE+D3 single point with band energies, 2 runs (14 atoms, 4×4×4 k-mesh): 3 s (bands at 8 k-points) and 6 s (bands at 33 k-points) on 4 vCPUs.", "s-dftd3, D3 dispersion energies at several volumes (14 atoms): 1 s on 4 vCPUs (AMD EPYC).", "Together these used 2.1 vCPU-minutes."]}}